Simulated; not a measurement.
{"formula": "Ba2Zn4In3Ga", "space_group": "P-4m2", "property": "optical response and colour of a metal", "method": {"name": "r²SCAN", "program": "dft", "known_error": "In our tests on 21 metals, its reflectance near 633 nm missed the measured one by 4 percentage points in the median, but by 19 to 28 in copper, TiN and AuAl₂, and in an earlier test by 38 in VN."}, "notes": ["The spectrum is that of independent particles, without local fields or spin–orbit coupling. The free electrons' damping isn't calculated, but taken as 0.1 eV. The transitions between bands are smeared by 0.1 eV, and their lifetimes, which would smooth peaks and dips, are left out.", "A reflectance is a flat surface's at normal incidence, and the colour is that of its mirror reflection in daylight. They and ε are means over polarisations. The film is free-standing and has that mean ε, and the sunlight is AM1.5G. The sphere is far smaller than the wavelength, and a value for a range is a mean over photon energy. The dip is the lowest clear local minimum from 390 to 750 nm, and its place is only rough.", "The lowest plasmon is taken as the first energy at which ε₁ rises through zero with an ε₂ under 2, or under 5 if that zero is sharp. The strongest peak of energy loss can lie far higher. Over 8 eV ε₁ often grazes zero, so the plasmon can be many eV wide, and another zero could have counted. Its energy hasn't been tested against measurement."], "values": {"unscreened_plasma_energy_of_free_electrons_eV": 5.23, "least_unscreened_plasma_energy_over_polarisations_eV": 4.56, "polarisation_of_plasmon_and_onset": "across c", "lowest_plasmon_eV": 10.57, "interband_onset_eV": null, "reflectance_percent": {"450 nm": 54, "550 nm": 54, "633 nm": 55, "650 nm": 55}, "permittivity_at_633_nm": {"ε1": -4.2, "ε2": 17}, "dip_in_reflectance": {"wavelength_nm": 500, "reflectance_percent": 52}, "interband_ε2": {"0.5 eV": 33, "0.75 eV": 22, "1 eV": 26, "1.25 eV": 25, "1.5 eV": 21, "2 eV": 16, "3 eV": 14, "5 eV": 4.8}, "plasmonic_quality_−ε1/ε2_at_633_nm": 0.25, "colour_CIELAB": {"L*": 78, "a*": 2, "b*": 0, "C*": 2}, "sunlight_absorbed_by_an_opaque_piece_percent": 38, "daylight_through_a_10_nm_film_percent": 28, "width_of_hyperbolic_range_eV": 0.0, "absorption_of_a_small_sphere_in_water_um2_per_um3": {"400 to 700 nm": 17, "700 to 1350 nm": 6.4}, "mean_interband_ε2_from_800_to_2500_nm": 24}, "structure": {"cell": {"a": 4.65, "c": 11.437}, "sites": [["Ba", "2g", 0, 0.5, 0.2505], ["Zn", "1a", 0, 0, 0], ["Zn", "1b", 0.5, 0.5, 0], ["Zn", "2g", 0, 0.5, 0.6291], ["In", "1c", 0.5, 0.5, 0.5], ["In", "2g", 0, 0.5, 0.8717], ["Ga", "1d", 0, 0, 0.5]], "relaxed_in": "r²SCAN", "starting_structure": "a calculated one from the Alexandria database"}, "ground_state": {"method": "r²SCAN", "program": "dft", "energy_above_hull_meV_per_atom": 72, "magnetic_order": "none"}, "notes_on_the_results": {"notes": ["The free electrons' plasma energy is 5.23 eV (5.5 across c and 4.6 along c). The plasmon is given for light polarised across c, where the crystal conducts best. With the transitions between bands, the lowest plasmon lies at 10.57 eV, where that polarisation's ε₁ rises through zero and ε₂, with the free electrons' part, is 0.52.", "For light polarised across c, the ε₂ of the transitions between bands is already over 1 at 0.3 eV, the lowest energy that is looked at, so no onset is given. A clear window, in which it stays under 1 just above the plasmon, is looked for only where the plasmon lies under 5 eV.", "At 633 nm, by axis, ε is −7.6 + 20i across c and 2.6 + 12i along c. Depending on the polarisation, it reflects 62% across c and 42% along c, a contrast of 20 points.", "The absorption of a small sphere of it in water has no strong, clear peak between 0.5 and 5 eV, but rises to 114 μm² per μm³ by 5 eV. The sphere's plasmon needs ε₁ near −3.5 and a small ε₂.", "From 1.83 eV to 2.69 eV, ε₁ is negative for one polarisation and positive for another. But to count as hyperbolic it has to be larger in size than ε₂ in both, and no such range is 0.05 eV wide. Within that stretch it comes nearest at 2.00 eV, where ε is −7.9 + 19i across c and 2.9 + 13i along c."]}, "run_times": {"this_property": ["r²SCAN single point with independent-particle optics (10 atoms, 256 k-points, 128-point k-mesh for the optics, 141 bands, k·p interpolation between the k-points): 1.9 min on 4 vCPUs (AMD EPYC)."]}}